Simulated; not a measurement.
{"formula": "Hf3Ge2", "space_group": "P4/mbm", "property": "Bader charges", "method": {"name": "r²SCAN, with Bader's analysis of the density", "program": "our DFT code", "known_error": "In our tests on over 100 crystals, our DFT code's and VASP's mean charges of an element differed by 0.01 e in the median, and by about 0.3 e at most, in perchlorates, where our DFT code's match a calculation with all the electrons."}, "notes": ["Sites are numbered by element in the order of the structure's list, and are given only where an element's atoms differ by 0.05 e or more.", "A Bader charge is not an oxidation state: in a salt it's usually smaller, and in an alloy it also counts how the atoms share the space.", "Our own script averages the atoms' charges, and gives any maximum of the density on a bond between two like atoms of a non-metal or metalloid to those atoms.", "Electrons between the atoms, as in an electride, count as an atom's unless the density has a maximum there.", "The values leave out spin–orbit coupling."], "structure": {"cell": {"a": 7.115, "c": 3.703}, "sites": [["Hf", "2a", 0, 0, 0], ["Hf", "4h", 0.1698, 0.6698, 0.5], ["Ge", "4g", 0.3693, 0.8693, 0]], "relaxed_in": "r²SCAN", "starting_structure": "a calculated one from the Materials Project"}, "values": {"mean_charges_e": {"Hf": 1.13, "Ge": -1.69}, "charges_of_unlike_sites_e": {"Hf1": 0.93, "Hf2": 1.23}, "mean_basin_volumes_Å3": {"Hf": 16.6, "Ge": 22.0}}, "ground_state": {"method": "r²SCAN", "program": "our DFT code", "energy_above_hull_meV_per_atom": 0, "magnetic_order": "none"}, "run_times": {"this_property": ["Our DFT code, r²SCAN single point with Bader charges (10 atoms, 450 k-points): 32 s on 4 vCPUs (AMD EPYC)."]}}